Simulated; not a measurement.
{"formula": "SrCu4TiO(PO4)4", "space_group": "P42_12", "property": "altermagnetism and spin splitting", "method": {"name": "r²SCAN+U (U = 3 eV on Cu and 1.4 eV on Ti)", "program": "dft", "known_error": "Its classing of a given order agreed with a second analysis for all 137 antiferromagnets in our tests, and r²SCAN overstated the largest splitting by 40% in the one metal that we set against photoemission (Yang et al., arXiv:2405.12575)."}, "notes": ["These values belong to the calculated collinear order, which may well not be the real one, and another order would have others.", "In the calculated order, spins are opposed in all of the Cu–Cu pairs at 3.12 Å and in none at 3.65 Å. The real crystal's pattern can be another.", "A mean splitting is over a k-mesh with points where symmetry allows no splitting, which in our tests made it typically 5% too low, and can hide most of a small one.", "The remaining notes are on the crystal's structure and ground state.", "In our tests on ten oxides and oxychlorides of divalent Cu, the gap in r²SCAN with a U missed measured ones by 0.4 eV on average, and was from 1.0 too narrow to 0.4 too wide.", "r²SCAN+U can choose the wrong magnetic order, or give one to a crystal that really has none."], "caution": "The crystal's structure or ground state is in some doubt; see the notes after the results.", "structure": {"cell": {"a": 9.523, "c": 7.027}, "sites": [["Sr", "2a", 0, 0, 0], ["Cu", "8g", 0.0197, 0.2688, 0.3974], ["Ti", "2c", 0, 0.5, 0.9866], ["P", "8g", 0.1834, 0.7267, 0.7442], ["O", "2c", 0, 0.5, 0.2304], ["O", "8g", 0.0947, 0.6731, 0.9107], ["O", "8g", 0.1145, 0.8457, 0.2638], ["O", "8g", 0.1313, 0.6575, 0.5551], ["O", "8g", 0.1616, 0.187, 0.2327]], "relaxed_in": "r²SCAN+U (U = 3 eV on Cu and 1.4 eV on Ti)", "starting_structure": "a measured one from the Crystallography Open Database"}, "values": {"is_altermagnet": true, "largest_spin_moment_within_a_sphere_μB": 0.73, "wave_type": "d", "mean_splitting_in_the_top_1_eV_of_filled_states_eV": 0.005, "mean_splitting_in_the_bottom_1_eV_of_empty_states_eV": 0.005, "largest_splitting_in_those_filled_states_eV": 0.051, "is_clearly_below_other_sorts_of_order": false, "best_other_order_less_best_altermagnet_meV_per_magnetic_atom": 0.0}, "ground_state": {"method": "r²SCAN+U", "program": "dft", "energy_above_hull_meV_per_atom": 0, "magnetic_order": "antiferromagnetic"}, "notes_on_the_results": {"notes": ["It is an altermagnet, of d-wave type. No translation or inversion takes one spin's atoms to the other's, but a fourfold rotation does. So the two spins' bands are split, with a sign that changes across two surfaces through Γ. Of the orders that were searched, the best that isn't an altermagnet lies within 0.5 meV per Cu of it, which is too close to rank. That compares the best order of each sort on the structure and k-points of the search's rougher runs, and so leaves out what each gains by relaxing. The two oppose about the same shares of the near pairs of spins, so a list of orders by those shares may show them as one. An order that alternates from cell to cell is no altermagnet. For each of the 5 distinct ways to double the cell, the one that is most like this order was also run, with no atom moved from this order's own relaxed structure. The lowest of those, which alternates across the (001) planes, lies within 0.5 meV per Cu of it, which is too close to rank. The energy that is given for the best other order counts the lowest of the doubled cells too.", "The splittings leave out spin–orbit coupling, and are between each band and the same band of the other spin at its k-point. The largest splitting found in the top 1 eV of the filled states is 0.051 eV, between −0.67 and −0.61 eV from the valence top, at a point near k = (0.33, 0.33, 0). Bands are paired in order of energy, which understates a splitting where they cross. Here k is in the reciprocal axes of the conventional cell.", "The remaining notes are on the crystal's structure and ground state.", "In rougher runs, whose k-points may differ, another magnetic order has nearly the lowest one's energy, and a gap in r²SCAN+U that is about 0.5 eV narrower."]}, "run_times": {"this_property": ["r²SCAN+U single point, 6 runs (spin-polarised): from 46 s (54 atoms, 32 k-points) to 2.8 min (108 atoms, 16 k-points) on 16 vCPUs (AMD EPYC), summing to 11 min."]}}